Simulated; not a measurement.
{"material": "amorphous SiO₂/largely crystalline HfO₂ with an oxide layer of 75% Ta and 25% Sn", "family": "dipole layers between amorphous silica and largely crystalline hafnia", "design": {"dopant": "Ta", "codopant": "Sn", "share": 25}, "added_cations_1e14_per_cm2": {"Sn": 1.81, "Ta": 5.44}, "method": "Learned potentials made this structure. NEP89 quenched the two films, and PET-MAD relaxed them, and then, with every mass set to 25 u, melted the middle of the stack at 5000 K, held it at 3200 K for 4.5 ps, cooled it to 1400 K in 9 ps and then to 100 K, and relaxed it. r²SCAN at 500 eV (PAW, Γ point, dipole correction) then relaxed it for up to 12 steps, towards 0.12 eV/Å. Atoms tagged 0 stayed where the potentials put them, and those tagged 2 moved as one body. The undoped stacks' and crystalline oxides' values were calculated beforehand in the DFT code, with the same PAW files. A threshold shift is the vacuum step of a blank, which is the same stack with a layer of HfO₂, less this stack's.", "check_against_measurements": "This method missed its check: for six elements, differences between mean shifts were 0.32 V off, where 0.25 was allowed and predicting no change gives 0.44. That supports a large change's direction, and not its size. The other quantities are unchecked. No measured shift was compared for Sn.", "limits": "There is no silicon channel, gate metal or fixed charge, and the layer was put at the interface by hand. The potentials have no explicit long-range electrostatics. PET-MAD's energies favour large dipoles more than r²SCAN's do, so it probably exaggerates differences between layers. The slab's free faces can set its gap. The melt's height is fixed by an assumed volume for each oxide, which the added thickness mostly repeats.", "note": "This is one small glass. Its step scatters from glass to glass by 0.6 to 1.2 V, depending on the layer, so only the mean of many is a prediction. A state's shares are as the DFT code divides it among the atoms, and another division would give other shares.", "zero_of_the_shifts": "The blank only adds HfO₂ to HfO₂, which should shift nothing, yet its vacuum step lies 0.26 ± 0.05 V from that of the stack with no layer, for an unknown cause. So the zero of these shifts is unsure by about that much, and those from the blank were mostly more negative than the measured ones. This layer's mean shift is negative from the blank and positive from the stack with no layer, so the calculation doesn't show which way it moves a threshold.", "threshold_shift_of_all_cells_V": {"mean": -0.155, "standard_error": 0.073, "cells": 118, "mean_from_the_stack_with_no_layer": 0.145}, "r2SCAN": {"vacuum_step_hafnia_less_silica_eV": -2.085, "slab_gap_eV": 3.656, "highest_filled_state_shares": {"O": 0.96, "Si": 0.0, "Hf": 0.04, "Ta": 0.0, "Sn": 0.0}, "lowest_empty_state_shares": {"O": 0.37, "Si": 0.0, "Hf": 0.07, "Ta": 0.51, "Sn": 0.05}, "threshold_shift_V": 0.697, "largest_force_left_eV_per_angstrom": 0.097, "dopants": {"Sn": {"effective_coordination_number": 4.9, "oxygen_bond_angstrom": 2.0, "share_of_its_oxygens_on_Si": 0.44, "share_of_its_oxygens_on_Hf": 0.22}, "Ta": {"effective_coordination_number": 4.95, "oxygen_bond_angstrom": 1.941, "share_of_its_oxygens_on_Si": 0.13, "share_of_its_oxygens_on_Hf": 0.74}}, "Si_O_Si_bridges": 43, "oxygens_on_one_Si": 10, "O_O_bonds": 0}, "structure_from_the_learned_potentials": {"cell_angstrom": [10.5, 10.5, 30.0], "elements": "O O O Si O O Si Si O O O O O O Si O O Si Si O O O Si O O Si Si Si Si O O O Si Si O O O O O O O O O Si O Si O O O O O O Si Si Si O Si O Si O Si O O Si O Si Si O O O O O O O Hf O O O Hf O O O Hf O O O O Hf Hf Hf O Hf Hf Hf O Hf Hf O Hf O Hf Hf O O O Hf Hf O O O O O Hf O O O Hf O O O Hf Hf O Hf O Hf Hf O O O O O O O O O Hf O O O O O O O O Ta O O O Ta Ta O Ta O O O O O O O O Sn O O O O Sn O O Ta Ta", "tags": "001010111011001110000110000011110101011110001100110011000111111100001100212122211211121222112121112111212212211112122212222121111112221122221212111111111111111111111111111", "positions_angstrom": [[1.993, 1.491, 9.05], [4.124, 2.274, 7.653], [7.314, 7.787, 16.227], [9.264, 4.665, 6.128], [10.021, 9.614, 12.081], [5.684, 2.677, 5.621], [4.806, 10.136, 9.724], [3.638, 4.136, 11.338], [6.636, 4.705, 9.265], [8.797, 4.752, 7.683], [8.534, 8.612, 10.032], [0.902, 5.789, 9.9], [2.145, 7.383, 8.113], [10.11, 0.345, 8.805], [6.354, 5.55, 10.628], [8.837, 6.68, 14.145], [3.402, 3.697, 9.814], [0.971, 0.713, 8.042], [4.201, 2.12, 6.047], [4.209, 0.537, 5.685], [8.827, 8.846, 6.138], [3.688, 2.768, 12.197], [8.736, 10.122, 9.372], [0.707, 1.694, 6.76], [6.186, 9.282, 6.118], [2.077, 8.446, 6.88], [9.853, 7.606, 6.448], [4.667, 9.713, 6.506], [4.667, 1.475, 12.006], [7.32, 8.48, 12.449], [8.759, 3.409, 10.005], [5.03, 4.974, 11.377], [0.854, 7.152, 9.078], [9.387, 3.314, 11.516], [7.365, 2.613, 7.752], [3.917, 5.441, 15.305], [4.688, 10.034, 8.094], [3.704, 9.211, 10.505], [10.39, 4.517, 11.893], [0.834, 8.408, 10.113], [4.137, 0.104, 12.709], [10.065, 7.369, 8.074], [2.804, 2.816, 5.474], [7.881, 3.848, 8.67], [4.708, 1.153, 10.375], [9.325, 0.563, 11.951], [1.689, 9.894, 7.485], [1.978, 3.761, 7.751], [8.366, 0.564, 10.636], [6.256, 7.124, 10.285], [3.549, 8.567, 6.205], [7.71, 10.076, 8.141], [5.211, 10.266, 15.902], [0.981, 5.62, 11.52], [2.926, 2.761, 8.62], [8.186, 3.61, 5.455], [1.425, 3.113, 6.366], [6.204, 9.628, 10.311], [0.689, 8.574, 11.714], [8.529, 0.756, 13.308], [7.107, 8.404, 10.831], [10.214, 1.914, 11.694], [6.009, 1.894, 12.776], [3.498, 9.226, 12.131], [9.304, 6.249, 5.712], [7.235, 2.443, 6.13], [7.643, 9.903, 6.531], [7.726, 0.898, 5.839], [0.616, 7.029, 12.251], [2.462, 5.097, 11.907], [0.268, 4.088, 5.795], [0.856, 7.983, 5.897], [8.285, 4.814, 24.492], [9.249, 8.304, 20.947], [1.741, 3.061, 24.116], [3.844, 4.308, 18.26], [8.283, 1.315, 24.488], [0.27, 10.062, 22.731], [9.656, 8.312, 23.017], [2.76, 2.809, 15.978], [2.834, 6.886, 18.847], [0.268, 3.064, 22.729], [5.542, 5.153, 19.194], [1.588, 2.593, 18.372], [0.248, 6.311, 19.478], [2.992, 10.069, 22.533], [4.083, 9.274, 19.985], [1.742, 10.062, 24.118], [1.742, 6.561, 24.112], [6.992, 6.562, 24.12], [0.112, 10.251, 19.596], [3.365, 2.927, 20.089], [4.408, 8.314, 23.014], [1.919, 10.007, 20.358], [3.036, 8.314, 24.484], [8.693, 10.175, 20.236], [8.889, 6.39, 20.428], [3.629, 7.917, 16.346], [6.988, 3.061, 24.117], [8.838, 9.479, 14.949], [0.341, 2.836, 19.971], [7.068, 8.306, 18.075], [0.593, 1.313, 24.544], [1.682, 4.248, 20.441], [3.036, 4.811, 24.483], [9.656, 1.312, 23.017], [7.332, 1.923, 14.236], [5.845, 8.316, 24.545], [5.518, 3.061, 22.726], [2.427, 9.82, 18.238], [6.783, 9.257, 19.903], [0.843, 0.706, 16.479], [5.386, 0.313, 19.62], [2.994, 6.564, 22.528], [1.642, 8.177, 20.972], [5.52, 6.564, 22.73], [4.403, 1.311, 23.017], [0.595, 4.815, 24.542], [7.308, 3.872, 15.08], [8.244, 10.062, 22.533], [6.991, 10.062, 24.117], [9.654, 4.813, 23.017], [8.286, 8.312, 24.49], [10.326, 6.548, 17.523], [0.595, 8.31, 24.543], [2.093, 6.285, 20.568], [9.66, 10.179, 16.594], [8.372, 3.36, 12.836], [3.67, 0.255, 15.956], [8.374, 9.975, 18.115], [4.115, 4.962, 20.774], [8.242, 6.562, 22.534], [0.27, 6.562, 22.723], [5.844, 4.812, 24.541], [9.421, 1.627, 20.918], [4.361, 1.341, 20.982], [4.407, 4.812, 23.012], [5.842, 1.312, 24.543], [2.989, 3.058, 22.53], [3.034, 1.314, 24.492], [9.527, 4.455, 20.917], [8.24, 3.066, 22.533], [7.196, 5.149, 20.396], [5.522, 10.063, 22.724], [6.605, 4.393, 17.638], [8.138, 3.611, 16.906], [6.268, 6.531, 14.109], [3.964, 1.496, 18.527], [1.923, 9.317, 12.406], [7.687, 3.085, 20.48], [2.494, 1.237, 17.128], [5.861, 3.183, 19.867], [3.715, 8.359, 18.156], [5.41, 7.145, 18.546], [9.362, 4.948, 16.704], [1.439, 5.529, 16.812], [7.141, 1.197, 20.316], [6.19, 0.97, 15.588], [5.41, 9.707, 17.534], [8.623, 1.888, 16.206], [5.606, 9.056, 14.852], [7.691, 5.161, 13.562], [10.43, 8.372, 16.927], [3.989, 7.867, 12.86], [8.417, 6.876, 18.563], [1.78, 1.6, 20.684], [4.512, 7.274, 14.644], [8.753, 3.091, 18.846], [7.606, 5.499, 11.635], [7.673, 8.143, 14.355], [2.968, 4.545, 16.607]]}, "structure_after_r2SCAN": {"cell_angstrom": [10.5, 10.5, 30.0], "elements": "O O O Si O O Si Si O O O O O O Si O O Si Si O O O Si O O Si Si Si Si O O O Si Si O O O O O O O O O Si O Si O O O O O O Si Si Si O Si O Si O Si O O Si O Si Si O O O O O O O Hf O O O Hf O O O Hf O O O O Hf Hf Hf O Hf Hf Hf O Hf Hf O Hf O Hf Hf O O O Hf Hf O O O O O Hf O O O Hf O O O Hf Hf O Hf O Hf Hf O O O O O O O O O Hf O O O O O O O O Ta O O O Ta Ta O Ta O O O O O O O O Sn O O O O Sn O O Ta Ta", "tags": "001010111011001110000110000011110101011110001100110011000111111100001100212122211211121222112121112111212212211112122212222121111112221122221212111111111111111111111111111", "positions_angstrom": [[1.993, 1.491, 9.05], [4.124, 2.274, 7.653], [7.342, 7.636, 16.094], [9.264, 4.665, 6.128], [10.034, 9.553, 12.032], [5.684, 2.677, 5.621], [4.784, 10.119, 9.71], [3.658, 4.107, 11.342], [6.616, 4.67, 9.245], [8.797, 4.752, 7.683], [8.527, 8.587, 9.981], [0.904, 5.776, 9.884], [2.145, 7.383, 8.113], [10.11, 0.345, 8.805], [6.349, 5.525, 10.597], [8.871, 6.553, 14.044], [3.413, 3.683, 9.82], [0.971, 0.713, 8.042], [4.201, 2.12, 6.047], [4.209, 0.537, 5.685], [8.827, 8.846, 6.138], [3.697, 2.742, 12.211], [8.743, 10.109, 9.356], [0.707, 1.694, 6.76], [6.186, 9.282, 6.118], [2.077, 8.446, 6.88], [9.853, 7.606, 6.448], [4.667, 9.713, 6.506], [4.649, 1.433, 11.979], [7.338, 8.409, 12.368], [8.795, 3.37, 9.954], [5.054, 4.936, 11.39], [0.854, 7.152, 9.078], [9.437, 3.24, 11.445], [7.365, 2.613, 7.752], [3.969, 5.28, 15.118], [4.688, 10.034, 8.094], [3.665, 9.201, 10.471], [10.424, 4.447, 11.857], [0.863, 8.39, 10.12], [4.127, 0.06, 12.684], [10.065, 7.369, 8.074], [2.804, 2.816, 5.474], [7.881, 3.848, 8.67], [4.674, 1.132, 10.354], [9.363, 0.508, 11.91], [1.689, 9.894, 7.485], [1.978, 3.761, 7.751], [8.36, 0.528, 10.632], [6.238, 7.092, 10.234], [3.549, 8.567, 6.205], [7.71, 10.076, 8.141], [5.262, 10.102, 15.763], [0.994, 5.574, 11.495], [2.926, 2.761, 8.62], [8.186, 3.61, 5.455], [1.425, 3.113, 6.366], [6.177, 9.606, 10.307], [0.71, 8.518, 11.718], [8.597, 0.688, 13.282], [7.095, 8.371, 10.759], [10.266, 1.843, 11.628], [6.028, 1.817, 12.696], [3.49, 9.186, 12.094], [9.304, 6.249, 5.712], [7.235, 2.443, 6.13], [7.643, 9.903, 6.531], [7.726, 0.898, 5.839], [0.618, 6.971, 12.242], [2.478, 5.071, 11.902], [0.268, 4.088, 5.795], [0.856, 7.983, 5.897], [8.33, 4.62, 24.305], [9.296, 8.108, 20.761], [1.786, 2.867, 23.929], [3.896, 4.134, 18.067], [8.328, 1.121, 24.301], [0.314, 9.868, 22.544], [9.701, 8.118, 22.83], [2.789, 2.632, 15.803], [2.876, 6.707, 18.673], [0.312, 2.87, 22.542], [5.584, 4.972, 19.015], [1.65, 2.408, 18.22], [0.297, 6.101, 19.3], [3.037, 9.875, 22.346], [4.135, 9.1, 19.821], [1.786, 9.868, 23.931], [1.787, 6.367, 23.925], [7.037, 6.368, 23.933], [0.162, 10.062, 19.404], [3.414, 2.738, 19.904], [4.453, 8.12, 22.828], [1.972, 9.821, 20.179], [3.081, 8.12, 24.297], [8.748, 9.985, 20.064], [8.946, 6.198, 20.242], [3.702, 7.742, 16.189], [7.033, 2.868, 23.93], [8.911, 9.326, 14.826], [0.402, 2.65, 19.814], [7.112, 8.114, 17.94], [0.638, 1.119, 24.357], [1.738, 4.06, 20.277], [3.081, 4.618, 24.296], [9.7, 1.118, 22.83], [7.342, 1.822, 14.144], [5.889, 8.122, 24.358], [5.562, 2.867, 22.54], [2.48, 9.641, 18.066], [6.826, 9.079, 19.756], [0.889, 0.537, 16.317], [5.44, 0.14, 19.441], [3.039, 6.37, 22.342], [1.681, 7.992, 20.798], [5.565, 6.37, 22.543], [4.448, 1.118, 22.83], [0.64, 4.621, 24.355], [7.326, 3.761, 14.963], [8.288, 9.869, 22.346], [7.036, 9.868, 23.93], [9.698, 4.619, 22.83], [8.331, 8.118, 24.303], [10.385, 6.369, 17.341], [0.64, 8.116, 24.356], [2.127, 6.101, 20.38], [9.726, 9.991, 16.475], [8.393, 3.264, 12.733], [3.719, 0.074, 15.795], [8.41, 9.791, 17.968], [4.172, 4.763, 20.596], [8.287, 6.368, 22.347], [0.315, 6.368, 22.536], [5.888, 4.618, 24.354], [9.479, 1.438, 20.742], [4.424, 1.159, 20.802], [4.452, 4.618, 22.826], [5.887, 1.118, 24.356], [3.034, 2.864, 22.343], [3.079, 1.12, 24.306], [9.574, 4.256, 20.739], [8.284, 2.872, 22.346], [7.249, 4.96, 20.219], [5.567, 9.869, 22.537], [6.663, 4.242, 17.487], [8.201, 3.47, 16.756], [6.302, 6.393, 13.973], [4.016, 1.316, 18.352], [1.928, 9.251, 12.449], [7.741, 2.908, 20.302], [2.542, 1.066, 16.951], [5.913, 2.994, 19.675], [3.772, 8.183, 17.998], [5.455, 6.97, 18.408], [9.429, 4.794, 16.512], [1.497, 5.352, 16.646], [7.206, 1.021, 20.126], [6.239, 0.816, 15.49], [5.458, 9.526, 17.38], [8.66, 1.752, 16.078], [5.66, 8.904, 14.71], [7.725, 5.048, 13.448], [10.508, 8.196, 16.772], [4.011, 7.796, 12.742], [8.477, 6.693, 18.388], [1.831, 1.402, 20.519], [4.552, 7.121, 14.48], [8.808, 2.93, 18.68], [7.642, 5.462, 11.548], [7.714, 8.03, 14.236], [3.022, 4.371, 16.412]]}, "run_times": ["melt and quench of 2 cells with the learned potential PET-MAD, 64 runs (171 atoms): 2,475 to 5,397 s each on 4 vCPUs (AMD EPYC, Intel Xeon).", "r²SCAN relaxation, 128 runs (171 atoms): 139 to 2,448 s each on 16 vCPUs (AMD EPYC, Intel Xeon).", "HSE06 single point, 4 runs (171 atoms): 484 to 1,053 s each on 16 vCPUs (AMD EPYC, Intel Xeon)."]}